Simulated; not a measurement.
{"formula": "La3YCo8P8", "space_group": "P4/mmm", "property": "relaxed structure and formation energy", "method": {"name": "r²SCAN", "program": "dft", "known_error": "On magnetic metals in our tests, it missed measured formation enthalpies by 0.08 eV per atom and volumes by 2% on average. Its competing phases and elements may have used any of our builds. Put on one zero, their energies agreed within 0.13 meV per atom in nine of ten, but about one magnetic run in fifty ended in another state."}, "notes": ["A learned potential took the relaxation's first steps, and DFT finished it. No distortion of lower symmetry was looked for, except any that an order of spins or orbitals brings, so the crystal may be unstable against one.", "The hull is built from a list of measured and predicted phases of these elements, in the same method. Most of those were relaxed by a learned potential and then loosely by DFT, which in a few left the potential's cell as it was.", "In our tests the cohesive energies of 22 transition metals missed by 0.4 eV per atom on average, and a compound carries its elements' errors in proportion.", "The states at the Fermi level are averaged over about 0.1 eV.", "A label such as La1 counts that element's sites, in the structure's order.", "Our list of phases has no other structure of this formula, so none was compared.", "r²SCAN puts the magnetic metals Cr, Fe and Co too low in energy beside many of their compounds, so one that has been made can seem unstable, most of all where that element is among its competing phases. In our tests, the formation energies of CoSb, Co₂P, Zr₂Co, HfCo₂, FeGe, FeSi and Cr₃Si lay about 0.1 to 0.2 eV per atom above measured ones, but those of Pt's alloys with Cr or Fe (CrPt₃, FePt, FePt₃ and Fe₃Pt) lay about as far below.", "r²SCAN can give a metal moments that are too large, or that the real one lacks, and can choose the wrong order."], "caution": "Some of these results are doubtful; see the notes after them.", "values": {"formation_energy_eV_per_atom": -1.016, "energy_above_hull_meV_per_atom": 0, "cohesive_energy_eV_per_atom": 5.06, "band_gap_eV": 0.0, "states_at_fermi_level_per_eV_per_atom": 0.5, "unenhanced_sommerfeld_coefficient_mJ_per_K2_per_mol_of_atoms": 1.18, "density_g_per_cm3": 6.61, "volume_Å3_per_atom": 15.39, "magnetic_order": "antiferromagnetic", "kind_of_order_is_decided_in_this_method": false, "net_moment_μB_per_formula_unit": 0.0, "dimensions_of_bonding": 3, "is_polar": false, "nearest_neighbours_Å": {"Co–P": 2.2, "Y–P": 2.97, "La–P": 3.14}, "neighbours": {"La1 and La2": "8 P at 3.14 to 3.16 Å, 8 Co at 3.33 to 3.34 Å and 4 La at 3.83 Å [LaP₈ cube; 2 more P at 3.82 to 3.83 Å]", "Y": "8 P at 2.97 Å and 8 Co at 3.02 Å [2 more P at 3.45 Å]", "Co1": "4 P at 2.20 Å, 4 Co at 2.71 Å and 4 La (2 at 3.33 and 2 at 3.34 Å) [CoP₄ tetrahedron, angles 104 to 121°]", "Co2": "4 P (2 at 2.21 and 2 at 2.22 Å), 4 Co at 2.71 Å, 2 Y at 3.02 Å and 2 La at 3.33 Å [CoP₄ tetrahedron, angles 105 to 120°]", "P1, P2 and P3": "4 Co at 2.20 to 2.22 Å and 4 La at 3.14 to 3.16 Å", "P4": "4 Co at 2.21 Å, 1 P at 2.45 Å and 4 Y at 2.97 Å"}, "shortest_distances_of_other_pairs_Å": {"Y–Y": 3.83}, "lowest_mixture_of_other_formulas": [{"formula": "LaCo2P2", "space_group": "I4/mmm", "share_of_atoms": 0.5, "formation_energy_eV_per_atom": -1.01, "structure_is_from": "the Materials Project"}, {"formula": "LaYCo4P4", "space_group": "P4/mmm", "share_of_atoms": 0.5, "formation_energy_eV_per_atom": -1.022, "structure_is_by_analogy": true}], "energy_above_that_mixture_meV_per_atom": 0}, "structure": {"cell": {"a": 3.827, "c": 21.013}, "sites": [["La", "1a", 0, 0, 0], ["La", "2h", 0.5, 0.5, 0.2597], ["Y", "1b", 0, 0, 0.5], ["Co", "4i", 0, 0.5, 0.1297], ["Co", "4i", 0, 0.5, 0.3891], ["P", "2g", 0, 0, 0.1817], ["P", "2g", 0, 0, 0.3358], ["P", "2h", 0.5, 0.5, 0.0775], ["P", "2h", 0.5, 0.5, 0.4416]], "relaxed_in": "r²SCAN", "before_relaxation": {"source": "a guess, made by putting other elements into another crystal's structure, and relaxing or resizing it with learned potentials", "space_group": "P4/mmm", "cell": {"a": 3.802, "c": 21.315}, "sites": [["La", "1a", 0, 0, 0], ["La", "2h", 0.5, 0.5, 0.2611], ["Y", "1b", 0, 0, 0.5], ["Co", "4i", 0, 0.5, 0.1298], ["Co", "4i", 0, 0.5, 0.3899], ["P", "2g", 0, 0, 0.1816], ["P", "2g", 0, 0, 0.3365], ["P", "2h", 0.5, 0.5, 0.0777], ["P", "2h", 0.5, 0.5, 0.4425]]}}, "notes_on_the_results": {"notes": ["Through its 8 P, each La shares faces with 4 La, edges with 4 La and 8 Co, and corners with 16 Co. Through its 8 P, Y shares faces with 4 Y, edges with 4 Y and 8 Co, and corners with 16 Co. Through its 4 P, Co1 shares edges with 4 La and 4 Co, and corners with 8 La and 4 Co (Co–P–Co 120 to 121°). Through its 4 P, Co2 shares edges with 2 La, 2 Y and 4 Co, and corners with 4 La, 4 Y and 4 Co (Co–P–Co 119 to 120°).", "The formation energy is relative to double hcp La, hcp Y (ferromagnetic in r²SCAN, unlike the real metal; the moments lower that metal by about 40 meV per Y atom), ferromagnetic fcc Co (lower in r²SCAN than its usual form) and black P (measured enthalpies usually start from red P or else from white P, which lies higher).", "The relaxed crystal is itself among the listed phases, one built by analogy with a form of La₃PrCo₈P₈.", "The magnetic order is undecided, since the lowest states are too close to rank with confidence."]}, "run_times": {"relaxation_and_ground_state": ["The learned potential PET-OMat, first guess at the structure, which DFT may not use (20 atoms): 9 s on 4 vCPUs (AMD EPYC).", "r²SCAN single point, 11 runs (20 atoms): from 18 s (98 k-points, light settings) to 54 s (98 k-points, spin-polarised, light settings) on 4 vCPUs (AMD EPYC), summing to 7.2 min.", "r²SCAN single point, 48 runs (spin-polarised): from 12 s (20 atoms, 162 k-points, light settings) to 70 s (80 atoms, 32 k-points, light settings) on 16 vCPUs (AMD EPYC), summing to 24 min.", "r²SCAN relaxation (20 atoms, 128 k-points, spin-polarised, 5 steps): 26 s on 16 vCPUs (AMD EPYC).", "r²SCAN single point, 9 runs (spin-polarised, light settings): from 40 s (40 atoms, 81 k-points) to 6.5 min (20 atoms, 98 k-points) on 16 vCPUs (AMD EPYC), summing to 21 min.", "r²SCAN single point, 2 runs (20 atoms, 98 k-points, spin-polarised, light settings): 3.8 to 4.8 min each on 4 vCPUs (AMD EPYC).", "r²SCAN relaxation, with its SCF unconverged (20 atoms, 128 k-points, spin-polarised, 3 steps): 10 min on 16 vCPUs (AMD EPYC).", "r²SCAN relaxation (20 atoms, 128 k-points, spin-polarised, 2 steps): 6.2 min on 16 vCPUs (AMD EPYC).", "r²SCAN single point with band energies (40 atoms, 162 k-points, bands at 65 k-points, spin-polarised): 1.7 min on 16 vCPUs (AMD EPYC).", "Together these used 18 vCPU-hours."]}}